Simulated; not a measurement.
{"formula": "ZrTi2Ni2Pd2As4", "space_group": "Pm", "property": "relaxed structure and formation energy", "method": {"name": "r²SCAN", "program": "dft", "known_error": "On compounds other than oxides and halides in our tests, it missed measured formation enthalpies by 0.06 eV per atom and volumes by 1.6% on average. Its competing phases and elements may have used any of our builds. Put on one zero, their energies agreed within 0.13 meV per atom in nine of ten, but about one magnetic run in fifty ended in another state."}, "notes": ["A learned potential took the relaxation's first steps, and DFT finished it. No distortion of lower symmetry was looked for, except any that an order of spins or orbitals brings, so the crystal may be unstable against one.", "The hull is built from a list of measured and predicted phases of these elements, in the same method. Most of those were relaxed by a learned potential and then loosely by DFT, which in a few left the potential's cell as it was.", "In our tests the cohesive energies of 22 transition metals missed by 0.4 eV per atom on average, and a compound carries its elements' errors in proportion.", "The states at the Fermi level are averaged over about 0.1 eV.", "A label such as Ti1 counts that element's sites, in the structure's order.", "The formation energy is relative to ω-Zr (lower in r²SCAN than its usual form), ω-Ti (lower in r²SCAN than its usual form), ferromagnetic fcc Ni, fcc Pd (ferromagnetic in r²SCAN, unlike the real metal; the moments lower that metal by about 10 meV per Pd atom) and black As (not its usual form).", "Our list of phases has no other structure of this formula, so none was compared."], "values": {"formation_energy_eV_per_atom": -0.775, "energy_above_hull_meV_per_atom": 42, "cohesive_energy_eV_per_atom": 4.78, "band_gap_eV": 0.0, "states_at_fermi_level_per_eV_per_atom": 0.24, "unenhanced_sommerfeld_coefficient_mJ_per_K2_per_mol_of_atoms": 0.56, "density_g_per_cm3": 7.64, "volume_Å3_per_atom": 16.14, "magnetic_order": "none", "dimensions_of_bonding": 3, "is_polar": true, "nearest_neighbours_Å": {"Ni–As": 2.29, "Pd–As": 2.48, "Ti–As": 2.58, "Zr–As": 2.66}, "neighbours": {"Zr": "5 As (1 at 2.66, 2 at 2.68 and 2 at 2.88 Å), 2 Ni at 2.82 and 3.11 Å, 4 Pd (2 at 2.96 and 2 at 2.97 Å) and 2 Ti at 3.37 and 3.44 Å", "Ti1": "5 As (2 at 2.67, 1 at 2.69 and 2 at 2.85 Å), 2 Ni at 2.81 and 3.03 Å, 4 Pd at 2.90 Å, 2 Ti at 3.31 Å and 2 Zr at 3.37 and 3.44 Å", "Ti2": "5 As (1 at 2.58, 2 at 2.63 and 2 at 2.72 Å), 4 Ni (2 at 2.79 and 2 at 3.04 Å), 2 Pd at 2.79 and 3.03 Å and 2 Ti at 3.31 Å [1 more As at 3.42 Å]", "Ni1": "4 As (1 at 2.34, 2 at 2.36 and 1 at 2.55 Å), 2 Pd at 2.68 Å, 3 Ti (2 at 2.79 and 1 at 2.81 Å) and 1 Zr at 3.11 Å [NiAs₄ tetrahedron, angles 97 to 117°]", "Ni2": "4 As (1 at 2.29, 2 at 2.33 and 1 at 2.62 Å), 2 Pd at 2.78 Å, 1 Zr at 2.82 Å and 3 Ti (1 at 3.03 and 2 at 3.04 Å)", "Pd1 and Pd2": "4 As at 2.48 to 2.64 Å, 2 Ni at 2.68 to 2.78 Å, 3 Ti at 2.79 to 3.03 Å and 2 Zr at 2.96 to 2.97 Å [PdAs₄ tetrahedron, angles 96 to 120°]", "As1": "2 Ni at 2.34 and 2.62 Å, 2 Pd at 2.48 Å and 3 Ti (2 at 2.63 and 1 at 2.69 Å)", "As2": "2 Ni at 2.29 and 2.55 Å, 2 Pd at 2.55 Å, 1 Zr at 2.66 Å and 2 Ti at 2.72 Å", "As3": "2 Ni at 2.36 Å, 2 Pd at 2.51 and 2.58 Å, 2 Zr at 2.68 Å and 2 Ti at 2.85 Å", "As4": "2 Ni at 2.33 Å, 2 Pd at 2.49 and 2.64 Å, 3 Ti (1 at 2.58 and 2 at 2.67 Å) and 2 Zr at 2.88 Å"}, "shortest_distances_of_other_pairs_Å": {"Zr–Zr": 3.8, "Ni–Ni": 3.8, "Pd–Pd": 3.8}, "lowest_mixture_of_other_formulas": [{"formula": "Ti3Ni4As4", "space_group": "Pm", "share_of_atoms": 0.333, "formation_energy_eV_per_atom": -0.76, "structure_is_from": "OQMD"}, {"formula": "Zr3Pd4As4", "space_group": "Pm", "share_of_atoms": 0.333, "formation_energy_eV_per_atom": -0.934, "structure_is_from": "OQMD"}, {"formula": "Ti3Ni2Pd2As4", "space_group": "Pm", "share_of_atoms": 0.333, "formation_energy_eV_per_atom": -0.757, "structure_is_from": "OQMD"}], "energy_above_that_mixture_meV_per_atom": 42}, "structure": {"cell": {"a": 6.439, "b": 3.801, "c": 7.254, "beta": 90.36}, "sites": [["Zr", "1a", 0, 0, 0], ["Ti", "1a", 0.4931, 0, 0.8487], ["Ti", "1b", 0.5549, 0.5, 0.4789], ["Ni", "1a", 0.4107, 0, 0.2279], ["Ni", "1a", 0.8869, 0, 0.6231], ["Pd", "1b", 0.1792, 0.5, 0.7289], ["Pd", "1b", 0.6702, 0.5, 0.1083], ["As", "1a", 0.279, 0, 0.5283], ["As", "1a", 0.794, 0, 0.3172], ["As", "1b", 0.2819, 0.5, 0.073], ["As", "1b", 0.7731, 0.5, 0.7786]], "relaxed_in": "r²SCAN", "before_relaxation": {"source": "a calculated one from the Open Quantum Materials Database", "space_group": "Pm", "cell": {"a": 6.421, "b": 3.824, "c": 7.332, "beta": 90.14}, "sites": [["Zr", "1a", 0, 0, 0], ["Ti", "1a", 0.4935, 0, 0.8525], ["Ti", "1b", 0.5581, 0.5, 0.4835], ["Ni", "1a", 0.41, 0, 0.2324], ["Ni", "1a", 0.8877, 0, 0.6242], ["Pd", "1b", 0.1821, 0.5, 0.7323], ["Pd", "1b", 0.671, 0.5, 0.1138], ["As", "1a", 0.2797, 0, 0.5321], ["As", "1a", 0.7993, 0, 0.3193], ["As", "1b", 0.2808, 0.5, 0.0779], ["As", "1b", 0.7731, 0.5, 0.7829]]}}, "notes_on_the_results": {"notes": ["Through its 5 As, Zr shares edges with 2 Zr, 2 Ti, 2 Ni and 4 Pd, and corners with 8 Ti, 6 Ni and 2 Pd. Through its 5 As, Ti1 shares edges with 2 Zr, 4 Ti, 2 Ni and 4 Pd, and corners with 4 Zr, 6 Ni and 2 Pd. Through its 5 As, Ti2 shares edges with 4 Ti, 4 Ni and 2 Pd, and corners with 4 Zr, 2 Ni and 6 Pd. Through its 4 As, Ni1 shares edges with 1 Zr, 3 Ti and 2 Pd, and corners with 3 Zr, 3 Ti, 4 Ni (Ni–As–Ni 108 to 127°) and 4 Pd. Through its 4 As, Ni2 shares edges with 1 Zr, 3 Ti and 2 Pd, and corners with 3 Zr, 5 Ti, 4 Ni (Ni–As–Ni 109 to 127°) and 4 Pd. Through its 4 As, Pd1 shares edges with 2 Zr, 3 Ti and 2 Ni, and corners with 5 Ti, 4 Ni and 4 Pd (Pd–As–Pd 100 to 114°). Through its 4 As, Pd2 shares edges with 2 Zr, 3 Ti and 2 Ni, and corners with 2 Zr, 3 Ti, 4 Ni and 4 Pd (Pd–As–Pd 96 to 114°).", "No lower state came from starting with parallel or opposed spins.", "It has no gap, as the valence and conduction bands overlap, by at least 0.25 eV."]}, "run_times": {"relaxation_and_ground_state": ["The learned potential PET-OMat, first guess at the structure, which DFT may not use (11 atoms): 10 s on 4 vCPUs (Intel Xeon).", "r²SCAN single point, 4 runs (11 atoms): from 29 s (192 k-points, light settings) to 91 s (48 k-points, spin-polarised) on 4 vCPUs (Intel Xeon), summing to 3.4 min.", "r²SCAN single point, 8 runs: from 8 s (11 atoms, 192 k-points, spin-polarised, light settings) to 60 s (22 atoms, 96 k-points, spin-polarised, light settings) on 16 vCPUs, summing to 4.2 min.", "r²SCAN relaxation (11 atoms, 210 k-points, 6 steps): 38 s on 16 vCPUs (Intel Xeon).", "r²SCAN single point with band energies, 3 runs (11 atoms, 240 k-points): from 8 s (bands at 49 k-points) to 95 s (bands at 1,148 k-points) on 16 vCPUs, summing to 2.2 min.", "r²SCAN single point with band energies (11 atoms, 240 k-points, bands at 10 k-points): 56 s on 4 vCPUs (Intel Xeon).", "Together these used 2.2 vCPU-hours."]}}